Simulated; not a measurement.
{"film": "amorphous InGaZnO₄ (cooled at 3 K/ps)", "defect": "one H in an oxygen vacancy", "method": "Plane-wave PAW DFT in VASP 6.6.1, with the potentials In_d, Ga_d_GW, Zn, O and H, at 450 eV, in a periodic amorphous cell of about 72 metal atoms, made self-consistent at the one k-point (¼, ¼, ¼). Each run begins with a rough one in PBEsol, which in a charged cell gives a BRMIX warning, as it starts from neutral atoms. Every run is a single point at a structure that r²SCAN relaxed in our DFT code, in a cell that a learned potential had quenched. A defect's structure is a minimum from a search about one site. It needn't be the lowest there, nor its charge the stable one. The cell has one defect for about 100 O, and a uniform background cancels any charge. Its O are matched to the perfect film's by the least movement, which also names any vacant site, and a distance from the defect is from the nearest of that site and its H. r²SCAN and LAK are meta-GGAs, and HSE06 is a screened hybrid. A quadrupole coupling, as NMR sees it, is C_Q = eQV_zz/h, where V_zz is the largest principal value in size of the electric field gradient at the nucleus, with the atoms at rest and no spin. η is that tensor's asymmetry, from 0 to 1, and near 1 the sign of C_Q means little. Q is 2.85783 for ²H, −25.58 for ¹⁷O, 772 for ¹¹⁵In, 107 for ⁷¹Ga and 122 for ⁶⁷Zn, in mb (Pyykkö, Mol. Phys. 116, 1328, 2018), the last good to 8%. The cores are frozen, so their polarisation is left out. The atoms described are any H, any hydroxyl's O, the nearest metal to any H on metal and, where electrons are trapped, the nearby metal or pair of metals whose spheres gain most s electrons in r²SCAN. Beside an H, those must also match the metals that hold the electrons in our DFT code. If that leaves no O or no metal, the most changed one is added, which is that within 4 Å whose 1s level the defect moves most, up or down. In, Ga and Zn count as bonded to O within 2.65, 2.35 and 2.5 Å, and to H within 2.45, 2.2 and 2.25, and H to O within 1.3.", "film's_making": "The film is modelled by 8 cubic, periodic and stoichiometric cells of 168 atoms, with no surface and no hydrogen of their own. A learned potential cooled each from a melt, at 3 K/ps from 1,900 to 700 K, at no pressure. r²SCAN relaxed the cells to zero pressure, though a cube keeps a shear stress of about 1 GPa, and aged them: it put a vacancy (neutral, and +2) or a proton at each O, or a hydride beside each metal atom, relaxed, undid that and relaxed again, and kept any form that was over 0.04 eV lower with no O–O or metal–metal bond. A wider search can still find lower ones. A sputtered or ALD film isn't made so, and its structure may differ.", "known_errors": "Against PySCF's r²SCAN with all electrons in 11 small molecules, the gradients at In, Ga and Zn were on average 10 to 12% too small with the usual potentials, and 2 to 4% with semicore ones, which free the next s and p shells. With either they were about 4% too small at O, and 3% too large at H. In four cells of amorphous InGaZnO₄, semicore potentials raised In's by 10%, Ga's by 9% and Zn's by 4%. No value here is corrected for that. In five defects' cells with the usual potentials, a cutoff of 600 eV or four k-points moved an element's in r²SCAN by under 1% on average. No larger cell was tried, and no second code has repeated a film.", "lab_check": "Against seven measured couplings of Zn, Ga and O in crystalline oxides and hydroxides, r²SCAN's median miss was 20%, which misses our bar of 15%, LAK's 20% and HSE06's 18%. r²SCAN's were 20 to 26% too small at three Ga, 43% at the one Zn, and up to 17% too large at three O. With semicore potentials, which we tried afterwards, its median miss was 18%. We found none at In or H, or in a film.", "series": "Quadrupole couplings: single H atoms in oxygen vacancies in amorphous InGaZnO₄ (cooled at 3 K/ps)", "cell": {"name": "cell 3, site 111, from a later search", "atoms_with_no_defect": "In24 Ga24 Zn24 O96", "side_Å": 12.85, "film's_density_g/cm³": 5.88}, "charge": "−1", "hydrogen_is": "H on metal", "metals_about_the_vacant_site_in_the_perfect_film": "InGaZn2", "atoms_within_4_Å_of_the_defect_or_described_below,_by_their_numbers_in_this_cell,_xyz_in_Å": "the vacant site: 0.49 0.57 -0.44; H 167: 0.00 0.00 0.00; Zn 63: 1.71 0.39 0.08; In 10: -0.93 -0.93 1.18; Ga 26: 0.80 2.05 -1.60; Zn 55: -0.02 -0.76 -1.75; O 76: -1.18 -1.97 -0.83; O 135: -0.92 0.89 -2.46; O 104: 2.03 -1.37 -0.97; O 109: -2.32 1.38 0.39; O 152: -0.17 0.47 2.69; O 83: 2.42 -0.26 1.76; O 123: 0.57 -2.31 2.02; O 162: -0.66 3.32 -1.51; Ga 35: -2.43 1.41 -1.53; Zn 53: 0.54 2.19 2.37; O 75: 1.58 1.57 -3.36; O 97: 3.78 1.21 -0.58; Zn 48: 1.82 -2.77 0.47; Ga 33: 3.02 2.80 0.03; Ga 44: 1.19 -0.78 3.17; O 80: 1.97 3.70 -1.15; O 116: -2.82 -1.44 1.58; O 106: 2.35 2.75 1.78; O 134: 0.54 -1.53 -3.46; O 131: -0.65 3.64 1.56; In 4: 4.12 -0.71 -1.33", "about_this_form": ["In r²SCAN this form's highest filled level lies over the conduction edge or within 0.3 eV of it, so in a larger cell the band may take its electrons.", "Its H is bonded as at charge +1, and metals nearby trap the two further electrons. Except in Ga-rich films with no In, such forms nearly always lie over their site's form at +1 in HSE06, even with the Fermi level at the conduction edge."], "nuclei": [{"nucleus": "²H of atom 167", "is": "an H on metal", "neighbours_(and_how_many_O_each_metal_has)": "Zn at 1.75 Å (3 O), In at 1.77 Å (4 O), Zn at 1.91 Å (4 O); nearest O at 2.44 and 2.64 Å", "C_Q_MHz": {"r²SCAN": 0.054, "LAK": 0.055, "HSE06": 0.055}, "η": {"r²SCAN": 0.6, "LAK": 0.61, "HSE06": 0.63}}, {"nucleus": "¹⁷O of atom 80", "is": "the most changed O within 4 Å", "neighbours_(and_how_many_O_each_metal_has)": "Ga at 1.82 Å (4 O), Ga at 2.07 Å (4 O), In at 2.12 Å (6 O)", "from_the_defect_Å": 3.53, "in_the_perfect_film": "Ga at 1.81 Å (4 O), Ga at 1.89 Å (5 O), In at 2.10 Å (6 O)", "moved_from_there_Å": 0.61, "in_the_perfect_film_in_r²SCAN": {"C_Q_MHz": 3.67, "η": 0.16}, "C_Q_MHz": {"r²SCAN": 1.7, "LAK": 1.58, "HSE06": 1.92}, "η": {"r²SCAN": 0.15, "LAK": 0.11, "HSE06": 0.22}}, {"nucleus": "⁶⁷Zn of atom 63", "is": "a metal with a share of the trapped electrons", "neighbours": "O at 1.94, 2.08 and 2.32 Å; H at 1.75 Å; nearest metal Ga at 2.53 Å", "from_the_defect_Å": 1.33, "in_the_perfect_film": "O at 1.87, 1.92, 2.00 and 2.04 Å; nearest metal In at 2.84 Å", "moved_from_there_Å": 0.69, "s_electrons_gained_in_r²SCAN": 0.05, "in_the_perfect_film_in_r²SCAN": {"C_Q_MHz": -26.3, "η": 0.36}, "C_Q_MHz": {"r²SCAN": -23.0, "LAK": -24.0, "HSE06": -24.9}, "η": {"r²SCAN": 0.32, "LAK": 0.34, "HSE06": 0.32}}, {"nucleus": "⁷¹Ga of atom 26", "is": "a metal with a share of the trapped electrons", "neighbours": "O at 1.94, 1.98, 2.07 and 2.25 Å; nearest metal Zn at 2.53 Å", "from_the_defect_Å": 1.91, "in_the_perfect_film": "O at 1.89, 1.90, 1.91, 1.95 and 2.04 Å; nearest metal Zn at 2.73 Å", "moved_from_there_Å": 0.35, "s_electrons_gained_in_r²SCAN": 0.15, "in_the_perfect_film_in_r²SCAN": {"C_Q_MHz": -8.6, "η": 0.9}, "C_Q_MHz": {"r²SCAN": -18.4, "LAK": -20.2, "HSE06": -19.6}, "η": {"r²SCAN": 0.52, "LAK": 0.51, "HSE06": 0.51}}], "other_atoms_within_4_Å": {"columns": "the atom (and its neighbours), its distance from the defect in Å, C_Q in MHz in the perfect film in r²SCAN, the same here in r²SCAN, LAK and HSE06, and η here in r²SCAN", "rows": ["In 10 (4 O and 1 H, was 6 O) 1.77 276 -393 -392 -412 0.54", "Zn 55 (4 O and 1 H, was 4 O) 1.91 25.1 20.2 20.4 20.4 0.70", "O 76 (InGaZn) 2.44 -4.99 4.18 3.86 4.38 0.73", "O 135 (InGa2Zn) 2.49 -2.88 4.02 3.82 4.13 0.51", "O 104 (In2Zn3, was In2Zn2) 2.54 3.04 0.67 0.64 0.70 0.61", "O 109 (InGa2, was In2Ga2) 2.72 -4.02 -5.15 -4.98 -5.25 0.69", "O 152 (InGaZn) 2.73 4.28 4.22 3.95 4.34 0.92", "O 83 (InGaZn) 3.00 3.36 3.74 3.46 3.89 0.30", "O 123 (InGaZn2) 3.12 2.36 -1.40 -1.28 -1.47 0.49", "O 162 (In2Ga, was In2Ga2) 3.17 -3.01 -3.91 -3.73 -4.03 0.88", "Ga 35 (4 O, was 5 O) 3.20 -14.8 -17.4 -17.5 -18.0 0.69", "Zn 53 (4 O) 3.24 27.1 -26.6 -26.9 -27.9 0.85", "O 75 (InGa2Zn) 3.27 -2.53 -1.75 -1.68 -1.75 0.83", "O 97 (In2GaZn) 3.35 5.19 5.24 4.80 5.47 0.59", "Zn 48 (4 O) 3.35 25.7 25.2 25.8 25.4 0.44", "Ga 33 (4 O) 3.40 -12.8 10.8 10.6 11.1 0.68", "Ga 44 (5 O) 3.47 -16.4 11.9 12.1 12.4 0.76", "O 116 (In3) 3.54 3.37 3.95 3.65 4.17 0.52", "O 106 (InGa2Zn, was InGaZn) 3.62 -2.85 -2.63 -2.49 -2.73 0.47", "O 134 (InGaZn2) 3.68 -3.47 -3.86 -3.68 -4.04 0.43", "O 131 (In2GaZn) 3.84 -2.22 -2.17 -2.13 -2.25 0.28", "In 4 (5 O) 3.95 218 90 88 -95 0.99"]}, "run_times": ["r²SCAN ground state, with core levels and field gradients, in VASP, 2 runs (168 atoms): 780 to 847 s each on 16 vCPUs (AMD EPYC).", "LAK ground state, with core levels and field gradients, in VASP (168 atoms): 682 s on 16 vCPUs (AMD EPYC).", "HSE06 ground state, with core levels and field gradients, in VASP (168 atoms): 4,110 s on 16 vCPUs (AMD EPYC)."]}